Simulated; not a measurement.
{"formula": "Fr4Np3Si4O17", "space_group": "C2/m", "property": "magnetic ground state among collinear orders", "method": {"name": "r²SCAN+U (U = 1 eV on Np)", "program": "dft", "known_error": "Our tests don't give its error for the magnetic order of a compound of Np or Pu, and it can choose the wrong order, or give one to a crystal that really has none."}, "notes": ["The moments are spins alone, and a site's is that within a sphere whose radius is about 0.4 of its atom's shortest bond.", "A label such as Np1 counts that element's sites, in the structure's order.", "The values with spin–orbit coupling rest on a further run, with no atom moved and the spins started along c. All the others leave it out. A small change in an actinide's spin doesn't show that the coupling matters little.", "Nearly all the compounds of Fr from which the hull is built are copies of like elements' compounds, so a missing competing phase is likelier than usual.", "The moments on neptunium are the spins alone, without the orbital moment, which opposes the spin and is usually as large or larger. The real moments on neptunium, and their order, may be quite different, or they may vanish."], "caution": "Some of these results are doubtful; see the notes after them.", "values": {"magnetic_order": "ferrimagnetic", "kind_of_order_is_decided_in_this_method": false, "net_moment_μB_per_formula_unit": 3.0, "magnetisation_T": 0.069, "site_moments_μB": {"Np1": -1.76, "Np2": 2.22, "O1": -0.15, "O2": 0.05}, "with_spin_orbit": {"sizes_of_spin_moments_μB": {"Np": {"from": 1.66, "to": 2.07}}, "net_spin_moment_μB_per_formula_unit": 2.8}, "without_it_on_the_same_k_points": {"sizes_of_spin_moments_μB": {"Np": {"from": 1.76, "to": 2.22}}, "net_spin_moment_μB_per_formula_unit": 3.0}, "list_of_orders": [{"order": "spins opposed in all of the Np1–Np2 pairs at 3.94 Å, none of the Np2–Np2 pairs at 4.24 Å, none of the Np1–Np2 pairs at 6.67 Å and none at 6.69 Å", "energy_meV_per_magnetic_atom": -0.8}, {"order": "spins opposed in all of the Np1–Np2 pairs at 3.94 Å, none of the Np2–Np2 pairs at 4.24 Å, none of the Np1–Np2 pairs at 6.67 Å and all at 6.69 Å", "energy_meV_per_magnetic_atom": -0.8}, {"order": "spins opposed in all of the Np1–Np2 pairs at 3.94 Å, none of the Np2–Np2 pairs at 4.24 Å, all of the Np1–Np2 pairs at 6.67 Å and none at 6.69 Å", "energy_meV_per_magnetic_atom": -0.8}, {"order": "the ground state's order (spins opposed in all of the Np1–Np2 pairs at 3.94 Å, none of the Np2–Np2 pairs at 4.24 Å, all of the Np1–Np2 pairs at 6.67 Å and all at 6.69 Å)", "energy_meV_per_magnetic_atom": -0.7}, {"order": "parallel spins", "energy_meV_per_magnetic_atom": 0}, {"order": "spins opposed in none of the Np1–Np2 pairs at 3.94 Å, all of the Np2–Np2 pairs at 4.24 Å, none of the Np1–Np2 pairs at 6.67 Å and none at 6.69 Å", "energy_meV_per_magnetic_atom": 54}]}, "structure": {"cell": {"a": 11.59, "b": 7.607, "c": 11.909, "beta": 106.33}, "sites": [["Fr", "4i", 0.3207, 0, 0.4805], ["Fr", "4i", 0.3516, 0, 0.0785], ["Np", "2a", 0, 0, 0], ["Np", "4i", 0.0502, 0, 0.6856], ["Si", "8j", 0.1591, 0.2948, 0.2331], ["O", "2c", 0, 0, 0.5], ["O", "4i", 0.0884, 0, 0.8781], ["O", "4i", 0.3874, 0, 0.7838], ["O", "8j", 0.0899, 0.2012, 0.319], ["O", "8j", 0.1234, 0.2033, 0.1052], ["O", "8j", 0.1963, 0.2002, 0.7052]], "relaxed_in": "r²SCAN+U (U = 1 eV on Np)", "starting_structure": "a guess, made by putting other elements into another crystal's structure, with its cell estimated from like compounds, by learned potentials and a fit to DFT's volumes"}, "ground_state": {"method": "r²SCAN+U", "program": "dft", "energy_above_hull_meV_per_atom": 0}, "notes_on_the_results": {"notes": ["By their coarse meshes of k-points, the list's energies can be several meV off.", "The magnetic order is undecided, since the lowest states are too close to rank with confidence. One of them has opposed spins and no net moment, and the values are for another. Spins are opposed in all of the Np1–Np2 pairs at 3.95 Å and in none of the Np2–Np2 pairs at 4.24 Å. The pairs that O bridges at over 140° are Np–O–Np at 4.24 Å (180°), all parallel.", "No state is clearly lower than this one, of those found from 19 collinear starts. The list's distances and energies, per Np, are from rougher runs with fewer k-points, on the structure relaxed from parallel spins. With the two compared states relaxed and with the full k-points, this state lies 1.0 meV per Np below parallel spins. The order that is lowest in the list has no final run to set against this one, so the pattern of the opposed spins is in doubt. In the rougher runs, an opposed order at −0.8 meV per Np has a gap in r²SCAN+U that is 0.10 eV wider than parallel spins'. The list leaves out further states, from +0.1 up. In the list, the state at +54 is a metal.", "An order of the f orbitals strains the crystal by up to 0.2% and shifts atoms by up to 0.04 Å, which is averaged out in the structure that is given.", "The electrons with a U may settle in several states, and this is the lowest that a search found in this cell. The orbitals with a U have less symmetry than the starting structure, and the atoms were free to follow."]}}